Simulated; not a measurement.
{"title": "an adsorbed RuO₂ taking F from the terrace, and leaving as RuO₂F, on Ru(10-10) with 9 F on the cell's terrace", "sort": "a metal adatom's uptake of a ligand, and its desorption", "process": "chemical etching, by neutral molecules or atoms in a vacuum, with no ions, light or solvent", "equation": "*RuO₂ + *F → RuO₂F(g)", "notation": "A star marks an atom or group that is bound to the metal, and (g) one molecule in the gas. The adatom is written with every ligand that touches it, whether or not that also touches the terrace.", "surface": "Ru(10-10), with one Ru adatom as *RuO₂, and 9 further F on the terrace in each cell (9.8 per nm²). A learned potential relaxed 240 arrangements, and DFT 3 of the lowest that have just those ligands on the adatom, a further F near it and a whole terrace. The lowest that kept those ligands and the terrace in DFT is used, and another form may be lower.", "series": [{"series": "A metal's adatom takes a ligand from the terrace and desorbs (the element that it takes: F; the atoms of that element that it already has: 0; its other ligands, which are O atoms: 2; the atoms of that element on the cell's terrace: 9)", "what_changes": "the metal and its face", "here": "Ru on Ru(10-10)"}, {"series": "A metal's adatom takes a ligand from the terrace and desorbs (the metal and its face: Ru on Ru(10-10); the element that it takes: F; its other ligands, which are O atoms: 2; the atoms of that element on the cell's terrace: 9)", "what_changes": "the atoms of that element that it already has", "here": 0}, {"series": "A metal's adatom takes a ligand from the terrace and desorbs (the metal and its face: Ru on Ru(10-10); the element that it takes: F; the atoms of that element that it already has: 0; the atoms of that element on the cell's terrace: 9)", "what_changes": "its other ligands, which are O atoms", "here": 2}, {"series": "A metal's adatom takes a ligand from the terrace and desorbs (the metal and its face: Ru on Ru(10-10); the element that it takes: F; the atoms of that element that it already has: 0; its other ligands, which are O atoms: 2)", "what_changes": "the atoms of that element on the cell's terrace", "here": 9}], "method": {"slab": "The slab was cut from the bulk crystal, with 8 atomic layers. The lowest 4 are held at the bulk's places. For this record DFT relaxed all but the 32 held atoms of the slab's 76 (Ru₆₅O₂F₉), in a periodic cell of 10.79 by 10.07 Å at 122° (0.92 nm²) that is 22.5 Å high.", "dft": "Plane-wave PAW DFT, with a cutoff of 570 eV (around which the plane waves fade out), a 3×3 mesh of k-points centred on Γ, Gaussian smearing of 0.2 eV and a dipole correction. Each gas is one molecule in a box, at the same cutoff. Structures were converged on r²SCAN+rVV10's own forces, to 0.03 eV/Å unless a doubt says otherwise, by our optimiser, in which a learned potential only chooses the next point. Each energy is then a single point with a search for lower electronic states, magnetic ones included. The values in rev-vdW-DF2 and RPBE are such single points on r²SCAN+rVV10's structures, and not those methods' own minima or saddles. RPBE has no dispersion term, so can put a state that dispersion binds, as it does a large adsorbed molecule, far too high.", "search": "Paths were searched with the potential PET-MAD (PET-MAD-S 1.6, learned from r²SCAN without spin), with D3(BJ) added. From 8 choices of reacting atoms it relaxed 441 poses with the bonds half made, tried to climb from 55 of them to saddles, and drove the bonds from 40 other starts, and found 51 paths, repeats included. The choices were of these sorts: with F pulled along the terrace; with F pulled off the terrace. 8 of the lowest paths were then tried in DFT. The record gives the lowest, preferring those without side reactions. Each saddle has a negative curvature in DFT, and was followed down on both sides. A lower path, or another reaction altogether, may exist. Beside those counts, a second search from 67 new starts, with another learned potential, offered DFT two further paths.", "zero_point_terms": "They are harmonic, from the vibrations of 8 atoms at and around the reacting bonds, with all the others held.", "warnings": "The optimiser's points go through the program's interface for dynamics, which can warn of a trajectory's energy whenever the search jumps to an unrelated structure. A real change of electronic state at a given structure shows against its single point, and is then listed as a doubt."}, "known_errors": ["This sort of step hasn't been checked against measurements. In a related check of 14 measured bonds of H, O, Cl and I atoms to metals, r²SCAN+rVV10 overbound by a mean 12% (28% in the four with a halogen), where RPBE erred by 5%.", "In 25 such steps whose site and path were searched again, from other seeds and harder, the barrier moved by a mean 0.09 eV (16%). It fell by 0.1 to 0.2 eV in four, and rose by 0.1 to 0.5 eV in six. ", "Energies are electronic ones, extrapolated to no smearing, with no zero-point, thermal or entropy terms and no spin–orbit coupling. They hold for this slab and coverage, and the slab's size wasn't varied for this case.", "The adatom stands for one that a step edge, an ion or earlier etching has supplied, and the cost of making it isn't included. Real metals often etch through a thicker reacted layer, or as dimers and trimers, which weren't calculated."], "doubts": ["The leaving molecule has an open shell, for which semilocal DFT without spin–orbit coupling is less sure. That bears only on the energies to the gas.", "Some of these results are doubtful; see the notes after them."], "reacting_bonds": {"mechanism_searched": "The adatom binds one more F, which may also stay bound to the terrace. The path ends at the adsorbed RuO₂F, if that has a minimum, and the desorption is then given only as an energy.", "bonds_to_form": ["Ru65–F68"], "bonds_free_to_break_or_stay": ["Ru64–F68"]}, "outcome": "One saddle was found on the path. The step's largest rise is from the surface before the step to the products apart. At the path's end the new ligand is on 1 terrace atom.", "values": [{"quantity": "barrier", "definition": "The energy of the saddle less that of the surface before the step.", "eV": {"r²SCAN+rVV10": 0.07, "rev-vdW-DF2": 0.07, "RPBE": 0.04}, "agreement": "The slab's 2 methods with dispersion span 0.00 eV.", "zero_point_term_to_add_eV": {"r²SCAN+rVV10": -0.01}}, {"quantity": "reverse barrier", "definition": "The energy of the saddle less that of the path's end.", "eV": {"r²SCAN+rVV10": 0.04, "rev-vdW-DF2": 0.05, "RPBE": 0.05}, "agreement": "The slab's 2 methods with dispersion span 0.01 eV.", "zero_point_term_to_add_eV": {"r²SCAN+rVV10": -0.01}}, {"quantity": "largest rise", "definition": "Each method's own largest rise from one state to a later one, between the reactants and the products, among the states that it calculated. In r²SCAN+rVV10 it's from the surface before the step to the products apart.", "eV": {"r²SCAN+rVV10": 4.67, "rev-vdW-DF2": 4.03, "RPBE": 1.98}, "agreement": "The slab's 2 methods with dispersion span 0.64 eV, or 14% of r²SCAN+rVV10's value.", "zero_point_term_to_add_eV": {"r²SCAN+rVV10": -0.05}}, {"quantity": "reaction energy", "definition": "The energy of the products apart less that of the surface before the step. It's negative where the step releases energy. The surface after is the lowest of 3 relaxed forms.", "eV": {"r²SCAN+rVV10": 4.67, "rev-vdW-DF2": 4.03, "RPBE": 1.97}, "agreement": "The slab's 2 methods with dispersion agree on the sign, and span 0.64 eV, or 14% of r²SCAN+rVV10's value. RPBE, without dispersion, has the same sign as r²SCAN+rVV10.", "zero_point_term_to_add_eV": {"r²SCAN+rVV10": -0.05}}, {"quantity": "reaction energy before anything leaves", "definition": "The energy of the path's end less that of the surface before the step. The path's end may not be the adsorbed product's lowest form.", "eV": {"r²SCAN+rVV10": 0.03, "rev-vdW-DF2": 0.02, "RPBE": -0.01}, "agreement": "The slab's 2 methods with dispersion agree on the sign, and span 0.01 eV.", "zero_point_term_to_add_eV": {"r²SCAN+rVV10": 0.0}}, {"quantity": "desorption energy of what leaves", "definition": "The energy of the products apart less that of the path's end. It includes the surface's relaxation afterwards, and no barrier to it was searched for. The path's end may not be the adsorbed product's lowest form.", "eV": {"r²SCAN+rVV10": 4.64, "rev-vdW-DF2": 4.02, "RPBE": 1.98}, "agreement": "The slab's 2 methods with dispersion agree on the sign, and span 0.62 eV, or 13% of r²SCAN+rVV10's value. RPBE, without dispersion, has the same sign as r²SCAN+rVV10.", "zero_point_term_to_add_eV": {"r²SCAN+rVV10": -0.05}}, {"quantity": "reaction energy to the lowest adsorbed product found", "definition": "The energy of the lowest adsorbed product of a separate search, to which no path was calculated, less that of the surface before the step. In it the adatom is on 4 terrace atoms, and has F at 1.86 Å (clear of the terrace), O at 2.08 Å (on 2 terrace atoms) and O at 2.08 Å (on 2 terrace atoms).", "eV": {"r²SCAN+rVV10": -0.28, "rev-vdW-DF2": -0.4, "RPBE": -0.69}, "agreement": "The slab's 2 methods with dispersion agree on the sign, and span 0.12 eV, or 43% of r²SCAN+rVV10's value. RPBE, without dispersion, has the same sign as r²SCAN+rVV10."}, {"quantity": "desorption energy from the lowest adsorbed product found", "definition": "The energy of the products apart less that of this adsorbed product. No barrier to it was searched for.", "eV": {"r²SCAN+rVV10": 4.95, "rev-vdW-DF2": 4.43, "RPBE": 2.66}, "agreement": "The slab's 2 methods with dispersion agree on the sign, and span 0.52 eV, or 11% of r²SCAN+rVV10's value. RPBE, without dispersion, has the same sign as r²SCAN+rVV10."}], "rate_constants": {"about": "log₁₀ of rates in s⁻¹ over one saddle at one site, by harmonic transition-state theory. Each takes its method's energies, and r²SCAN+rVV10's quantum vibrations of the atoms that the zero-point terms cover, with those under 50 cm⁻¹ raised to that. The spread is that of the methods with dispersion. It isn't the whole error, since tunnelling, other paths, anharmonic motion and the other atoms' entropy are left out. None is given where a barrier is too low for the theory, or from a molecule that the method binds by under 3kT. They haven't been checked against measurements, and aren't rates of growth or etching.", "tables": [{"of": "From the surface before the step over the saddle. The products lie above this saddle, so the whole step can be far slower.", "rates": [{"celsius": 25, "log10_per_second": {"r²SCAN+rVV10": 11.5, "rev-vdW-DF2": 11.6, "RPBE": null}, "spread_in_decades": 0.1}, {"celsius": 250, "log10_per_second": {"r²SCAN+rVV10": 12.0, "rev-vdW-DF2": 12.1, "RPBE": null}, "spread_in_decades": 0.1}, {"celsius": 600, "log10_per_second": {"r²SCAN+rVV10": 12.3, "rev-vdW-DF2": 12.3, "RPBE": null}, "spread_in_decades": 0.0}]}, {"of": "Backwards from the path's end over the saddle.", "rates": [{"celsius": 25, "log10_per_second": {"r²SCAN+rVV10": null, "rev-vdW-DF2": 11.9, "RPBE": 11.8}}]}]}, "notes": ["In the surface after the step the other adsorbed F atoms are in the lowest arrangement that was relaxed for this record, so the energies to the gas include their rearranging.", "In rev-vdW-DF2 the atoms' moments differ much from r²SCAN+rVV10's in the surface before the step, the saddle, the path's end and the surface after the step.", "In RPBE the atoms' moments differ much from r²SCAN+rVV10's in the surface before the step, the saddle, the path's end and the surface after the step."], "states": {"about": "All of these are r²SCAN+rVV10's, unless a key names another method. An atom's number is its place in the cell, and a bonded neighbour is any atom within about 1.3 times the sum of the covalent radii, which at a saddle can be a mere contact. Energies count from the surface before the step, with any arriving gas far away. An imaginary wavenumber is from DFT's curvature along a direction that the optimiser's model gave, so its size is a lower limit. Atoms' moments are Hirshfeld's. Where a molecule has no bound empty level, its LUMO is a state of its box. A d band's centre is taken from 10 eV below the Fermi level to 5 eV above. The dipole is the whole cell's, and is positive where its positive end is on top.", "in_order": [{"state": "the surface before the step", "is": "a minimum", "energy_eV": 0.0, "lengths_Å": {"Ru65–F68": 2.83, "Ru64–F68": 2.05}, "bonded_neighbours_Å": {"Ru64": "F73 2.04, F68 2.05, 8 Ru at 2.55 to 2.93", "Ru65": "O66 1.97, O67 2.01, Ru63 2.46, Ru55 2.52, Ru62 2.54, Ru49 2.55", "F68": "Ru64 2.05, Ru62 2.15"}, "bader_charges_e": {"Ru64": 0.53, "Ru65": 0.71, "F68": -0.61}, "moments_muB": {"cell": 0.6, "Ru64": -0.04, "Ru65": 0.03, "F68": 0.0}, "work_function_eV": 6.34, "d_band_centres_from_the_fermi_level_eV": {"Ru64": -1.88, "Ru65": -1.53}, "cell's_moment_by_method_muB": {"r²SCAN+rVV10": 0.6, "rev-vdW-DF2": 0.0, "RPBE": 0.0}, "dipole_e_Å": -0.75}, {"state": "the path's start", "is": "a minimum", "energy_eV": 0.0, "lengths_Å": {"Ru65–F68": 2.84, "Ru64–F68": 2.04}}, {"state": "the saddle", "is": "a saddle", "energy_eV": 0.07, "lengths_Å": {"Ru65–F68": 2.38, "Ru64–F68": 2.06}, "angles_deg": {"Ru64–F68–Ru65": 104}, "imaginary_wavenumber_per_cm": 94, "bonded_neighbours_Å": {"Ru64": "F73 2.03, F68 2.06, 8 Ru at 2.57 to 2.96", "Ru65": "O66 1.98, O67 2.02, F68 2.38, Ru63 2.48, Ru49 2.51, Ru62 2.52, Ru55 2.54", "F68": "Ru64 2.06, Ru65 2.38"}, "bader_charges_e": {"Ru64": 0.54, "Ru65": 0.79, "F68": -0.63}, "moments_muB": {"cell": 1.12, "Ru64": 0.21, "Ru65": 0.02, "F68": 0.01}, "work_function_eV": 6.43, "dipole_e_Å": -0.79}, {"state": "the path's end", "is": "a minimum", "energy_eV": 0.03, "lengths_Å": {"Ru65–F68": 2.17, "Ru64–F68": 2.09}, "bonded_neighbours_Å": {"Ru64": "F73 2.03, F68 2.09, 8 Ru at 2.57 to 3.00", "Ru65": "O66 1.98, O67 2.03, F68 2.17, Ru49 2.49, Ru63 2.50, Ru62 2.52, Ru55 2.57", "F68": "Ru64 2.09, Ru65 2.17"}, "bader_charges_e": {"Ru64": 0.54, "Ru65": 0.86, "F68": -0.63}, "moments_muB": {"cell": 1.18, "Ru64": 0.13, "Ru65": 0.1, "F68": 0.01}, "work_function_eV": 6.48, "dipole_e_Å": -0.82, "other_bonds_since_the_reactants": "Ru62–F68 parted"}, {"state": "the surface after the step", "is": "a minimum", "bonded_neighbours_Å": {"Ru64": "F74 2.07, F71 2.17, 8 Ru at 2.55 to 2.86"}, "bader_charges_e": {"Ru64": 0.43}, "moments_muB": {"cell": 1.61, "Ru64": -0.26}, "work_function_eV": 6.35, "cell's_moment_by_method_muB": {"r²SCAN+rVV10": 1.6, "rev-vdW-DF2": 0.0, "RPBE": 0.0}, "dipole_e_Å": -0.74}, {"state": "the leaving gas", "is": "a molecule of RuO₂F", "lengths_Å": {"Ru65–F68": 1.85}, "bonded_neighbours_Å": {"Ru65": "O66 1.66, O67 1.66, F68 1.85", "F68": "Ru65 1.85"}, "bader_charges_e": {"Ru65": 1.81, "F68": -0.56}, "moments_muB": {"molecule": 1.0, "Ru65": 0.74, "F68": 0.12}, "homo_lumo_gap_eV": {"r²SCAN+rVV10": 1.49}}]}, "structures": {"about": "Positions in Å of the reacting groups and the atoms that hold them, with the vacuum along +z. The minima and saddles are r²SCAN+rVV10's. The slab is periodic in its plane, so two bonded atoms may be printed a cell apart.", "the path's start": "Ru49 4.03 5.32 12.98; Ru55 1.37 5.33 12.94; Ru57 5.31 7.42 13.86; Ru60 -0.01 3.32 13.89; Ru62 2.72 3.21 13.78; Ru63 2.68 7.40 13.71; Ru64 5.27 3.22 13.82; Ru65 2.64 5.38 15.11; O66 3.76 6.99 15.30; O67 1.46 3.76 15.22; F68 4.05 2.94 15.45", "the saddle": "Ru49 4.02 5.31 12.96; Ru55 1.35 5.34 12.95; Ru57 5.32 7.40 13.86; Ru60 0.00 3.33 13.89; Ru62 2.68 3.20 13.72; Ru63 2.67 7.38 13.74; Ru64 5.25 3.23 13.86; Ru65 2.72 5.31 15.10; O66 3.81 6.95 15.29; O67 1.49 3.70 15.21; F68 4.17 3.49 15.59", "the path's end": "Ru49 4.02 5.31 12.94; Ru55 1.35 5.34 12.95; Ru57 5.32 7.40 13.85; Ru60 0.03 3.33 13.90; Ru62 2.66 3.19 13.67; Ru63 2.67 7.37 13.74; Ru64 5.23 3.25 13.91; Ru65 2.77 5.27 15.09; O66 3.83 6.93 15.28; O67 1.57 3.64 15.24; F68 4.38 3.94 15.69"}, "notes_on_the_results": {"doubts": ["In r²SCAN+rVV10 this slab is slightly lower with weak magnetic moments, which are probably an artefact of the functional."]}, "run_times": ["search for an adatom's site with the learned potential PET-MAD and D3(BJ), 2 runs (76 atoms): 508 to 531 s each on 16 vCPUs (Intel Xeon).", "r²SCAN+rVV10 relaxation, with the learned potential PET-MAD choosing the steps, 13 runs (72 to 76 atoms): 289 to 4,293 s each on 16 vCPUs (AMD EPYC, AMD EPYC 9755, Intel Xeon, Intel Xeon 6975P-C).", "r²SCAN+rVV10 single point, with a search for lower electronic states, 16 runs (72 to 76 atoms): 1,825 to 5,295 s each on 16 vCPUs (AMD EPYC, AMD EPYC 9755, Intel Xeon, Intel Xeon 6975P-C).", "r²SCAN+rVV10 relaxations of a molecule in the DFT code, from several shapes and spins (4 atoms): 1,030 s on 8 vCPUs (AMD EPYC).", "starts for a second search with the learned potential PET-MAD and D3(BJ), 2 runs (76 atoms): 168 to 175 s each on 8 vCPUs (Intel Xeon).", "searches for saddles and their ends with a learned potential, and not DFT, 2 runs (76 atoms): 15 to 21 s each on one shared H100.", "single points on a second search's paths with the learned potential PET-MAD and D3(BJ), 2 runs (76 atoms): 77 to 94 s each on 4 vCPUs (AMD EPYC).", "search for the step's paths with the learned potential PET-MAD and D3(BJ), 2 runs (76 atoms): 803 to 2,265 s each on 16 vCPUs (AMD EPYC, Intel Xeon).", "r²SCAN+rVV10 search for saddles and their ends in the DFT code, with the learned potential PET-MAD choosing the steps (76 atoms): 9,567 s on 16 vCPUs (AMD EPYC).", "relaxations with the learned potential PET-MAD and D3(BJ) (72 atoms): 282 s on 8 vCPUs (Intel Xeon).", "r²SCAN+rVV10 relaxation of a molecule in the DFT code, with the learned potential PET-MAD choosing the steps, 2 runs (4 atoms): 86 to 115 s each on 8 vCPUs (Intel Xeon, Intel Xeon 6975P-C).", "r²SCAN+rVV10 single point of a molecule in the DFT code, with a search for lower electronic states, 2 runs (4 atoms): 32 to 61 s each on 8 vCPUs (AMD EPYC, Intel Xeon 6975P-C).", "rev-vdW-DF2 single point of a molecule in the DFT code, with a search for lower electronic states (4 atoms): 41 s on 8 vCPUs (Intel Xeon).", "RPBE single point of a molecule in the DFT code, with a search for lower electronic states (4 atoms): 13 s on 8 vCPUs (AMD EPYC 9755).", "rev-vdW-DF2 single point, with a search for lower electronic states, 2 runs (76 atoms): 273 to 508 s each on 16 vCPUs (AMD EPYC, AMD EPYC 9755).", "RPBE single point, with a search for lower electronic states, 2 runs (76 atoms): 459 to 476 s each on 16 vCPUs (Intel Xeon 6975P-C).", "rev-vdW-DF2 single points on 3 structures in the DFT code, with a search for lower electronic states (76 atoms): 875 s on 16 vCPUs (AMD EPYC).", "RPBE single points on 3 structures in the DFT code, with a search for lower electronic states (76 atoms): 1,521 s on 16 vCPUs (Intel Xeon 6975P-C).", "r²SCAN+rVV10 force constants by finite differences in the DFT code, 4 runs (72 to 76 atoms): 2,142 to 5,803 s each on 16 vCPUs (AMD EPYC, Intel Xeon, Intel Xeon 6975P-C).", "r²SCAN+rVV10 force constants by finite differences in the DFT code (4 atoms): 263 s on 8 vCPUs (AMD EPYC 9755)."]}